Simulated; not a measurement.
{"material": "amorphous Al₀.₅Si₀.₅O₁.₅N₀.₁₇ on GaN", "family": "amorphous insulators on GaN and silicon carbide", "design": {"channel": "GaN", "host": "Al", "guest": "Si", "share": 0.5, "nitrogen": 0.1}, "what": "one periodic stack of amorphous Al₀.₅Si₀.₅O₁.₅N₀.₁₇ and GaN(0001), with two interfaces", "formula": "Al24Ga120H18N128O81Si24", "method": "Quenched from the melt with the learned potential PET-MAD, and partly relaxed in r²SCAN with the channel's inner planes held. The barriers use this stack's line-up, HSE06 edges for the channel, and dielectric-dependent PBE0 edges for the vibrating glass. The channel is two mirrored halves, whose backs are capped with hydrogen and face each other across a gap.", "check_against_measurements": {"summary": "Barriers for holes were compared with 18 photoemission values from three groups, mostly of simple oxides on GaN. A change of insulator within one group's values was 0.63 eV off, against 1.03 eV for predicting no change, but among the metal oxides alone it was hardly better than predicting no change. Barriers for electrons failed the same check (1.6 eV off, no better than no change), and oxynitrides, the interface's own dipole and the other properties are unchecked.", "properties": {"barrier for holes": {"bar": "missed, with an error in a change of 0.63 eV, where 0.5 was allowed and predicting no change gives 1.03", "least_change_taken_as_resolved": "0.65 eV"}}, "failed": {"barrier for electrons": "an error in a change of 1.63 eV, against a bar of 0.50 and 1.60 for predicting no change"}}, "known_limit": "Against 12 measured cases on GaN and SiC, ten of this method's conduction edges were within about 0.8 eV, as often high as low. MgO's was about 3 eV too low, and that of an oxide of Al and Ti 1.5 eV too high. So a change in the barrier for electrons between insulators was no better than predicting none.", "caveats": ["By our own rule, a cell is partly crystallised if its cations' strongest Bragg peak is over half a perfect crystal's. Glassy ones have 0.15 to 0.4 of it, and some lie between.", "The hybrid's gaps of these glasses can miss those of real films by about 2 eV either way. Silica's is 9.9 eV against a measured 8.9 (Afanas'ev and Stesmans, 2000), and MgO's barriers on GaN are 2.3 eV for holes and 0.1 for electrons, against a measured 1.2 and 2.8 (Supardan and colleagues, 2019)."], "against_photoemission": "This very pair wasn't compared. In the check's Al₂O₃ on GaN, the insulator's conduction edge over the channel's valence edge is 0.13 eV above the median of 3 series of measurements (whose values span 0.8 eV), and the barrier for holes is within 0.1 eV of the median of 2 series of measurements (whose values span 0.8 eV). In the check's Al₀.₆₄Ti₀.₃₆O₁.₆₈ on GaN, the insulator's conduction edge over the channel's valence edge is 1.55 eV above one group's measured value, and the barrier for holes is 0.66 eV above one group's measured value. In the check's SiO₂ on GaN, the barrier for holes is within 0.1 eV of the median of 2 series of measurements (whose values span 1.2 eV). Nitrogen moves the valence edge, and this design may miss by another amount.", "quench_ps": 13.8, "partly_crystallised": false, "strongest_bragg_peak_of_the_cations": 0.213, "barriers_ev": {"electrons": 2.926, "holes": 1.41}, "r2scan_gap_at_one_k_point_ev": 1.53, "largest_force_left_ev_angstrom": 0.081, "structure_from_learned_potential": {"lattice_angstrom": [[9.567, 5.524, 0.0], [-9.567, 5.524, 0.0], [0.0, 0.0, 47.839]], "sites_fractional": [["Ga", 0.0078, 0.5084, 0.5885], ["Ga", 0.1742, 0.8386, 0.5844], ["Ga", 0.9995, 0.0044, 0.5856], ["Ga", 0.171, 0.334, 0.5834], ["Ga", 0.3373, 0.6685, 0.5844], ["Ga", 0.334, 0.1658, 0.586], ["Ga", 0.5039, 0.5007, 0.5849], ["Ga", 0.6768, 0.8331, 0.5892], ["Ga", 0.5066, 0.0056, 0.5842], ["Ga", 0.6724, 0.3392, 0.5898], ["Ga", 0.8436, 0.6712, 0.5877], ["Ga", 0.8298, 0.1781, 0.5865], ["N", 0.1724, 0.6708, 0.5721], ["N", 0.3393, 0.0018, 0.5716], ["N", 0.1679, 0.1666, 0.5715], ["N", 0.3385, 0.5042, 0.5718], ["N", 0.5086, 0.8355, 0.5751], ["N", 0.5007, 0.3328, 0.5732], ["N", 0.6735, 0.6677, 0.5735], ["N", 0.8311, 0.0067, 0.5741], ["N", 0.6646, 0.173, 0.5712], ["N", 0.8402, 0.5032, 0.5745], ["N", 0.0075, 0.8403, 0.5729], ["N", 0.0038, 0.3393, 0.5742], ["Ga", 0.1665, 0.6665, 0.5317], ["Ga", 0.334, 0.0005, 0.5314], ["Ga", 0.1671, 0.166, 0.5315], ["Ga", 0.3345, 0.5005, 0.5314], ["Ga", 0.5021, 0.8339, 0.5327], ["Ga", 0.5005, 0.3326, 0.5326], ["Ga", 0.6681, 0.6671, 0.5326], ["Ga", 0.8324, 0.0009, 0.5328], ["Ga", 0.6664, 0.1684, 0.5315], ["Ga", 0.8337, 0.4999, 0.5333], ["Ga", 0.0007, 0.8341, 0.5321], ["Ga", 0.9999, 0.3344, 0.5326], ["N", 0.0, 0.5, 0.5188], ["N", 0.1667, 0.8333, 0.5188], ["N", 0.0, 0.0, 0.5188], ["N", 0.1667, 0.3333, 0.5188], ["N", 0.3333, 0.6667, 0.5188], ["N", 0.3333, 0.1667, 0.5188], ["N", 0.5, 0.5, 0.5188], ["N", 0.6667, 0.8333, 0.5188], ["N", 0.5, 0.0, 0.5188], ["N", 0.6667, 0.3333, 0.5188], ["N", 0.8333, 0.6667, 0.5188], ["N", 0.8333, 0.1667, 0.5188], ["Ga", 0.0, 0.5, 0.4779], ["Ga", 0.1667, 0.8333, 0.4779], ["Ga", 0.0, 0.0, 0.4779], ["Ga", 0.1667, 0.3333, 0.4779], ["Ga", 0.3333, 0.6667, 0.4779], ["Ga", 0.3333, 0.1667, 0.4779], ["Ga", 0.5, 0.5, 0.4779], ["Ga", 0.6667, 0.8333, 0.4779], ["Ga", 0.5, 0.0, 0.4779], ["Ga", 0.6667, 0.3333, 0.4779], ["Ga", 0.8333, 0.6667, 0.4779], ["Ga", 0.8333, 0.1667, 0.4779], ["N", 0.1667, 0.6667, 0.4645], ["N", 0.3333, 1.0, 0.4645], ["N", 0.1667, 0.1667, 0.4645], ["N", 0.3333, 0.5, 0.4645], ["N", 0.5, 0.8333, 0.4645], ["N", 0.5, 0.3333, 0.4645], ["N", 0.6667, 0.6667, 0.4645], ["N", 0.8333, 1.0, 0.4645], ["N", 0.6667, 0.1667, 0.4645], ["N", 0.8333, 0.5, 0.4645], ["N", 0.0, 0.8333, 0.4645], ["N", 1.0, 0.3333, 0.4645], ["Ga", 0.1667, 0.6667, 0.4236], ["Ga", 0.3333, 1.0, 0.4236], ["Ga", 0.1667, 0.1667, 0.4236], ["Ga", 0.3333, 0.5, 0.4236], ["Ga", 0.5, 0.8333, 0.4236], ["Ga", 0.5, 0.3333, 0.4236], ["Ga", 0.6667, 0.6667, 0.4236], ["Ga", 0.8333, 1.0, 0.4236], ["Ga", 0.6667, 0.1667, 0.4236], ["Ga", 0.8333, 0.5, 0.4236], ["Ga", 0.0, 0.8333, 0.4236], ["Ga", 1.0, 0.3333, 0.4236], ["N", 0.0, 0.5, 0.4102], ["N", 0.1667, 0.8333, 0.4102], ["N", 0.0, 0.0, 0.4102], ["N", 0.1667, 0.3333, 0.4102], ["N", 0.3333, 0.6667, 0.4102], ["N", 0.3333, 0.1667, 0.4102], ["N", 0.5, 0.5, 0.4102], ["N", 0.6667, 0.8333, 0.4102], ["N", 0.5, 0.0, 0.4102], ["N", 0.6667, 0.3333, 0.4102], ["N", 0.8333, 0.6667, 0.4102], ["N", 0.8333, 0.1667, 0.4102], ["Ga", 0.0, 0.5, 0.3693], ["Ga", 0.1667, 0.8333, 0.3693], ["Ga", 0.0, 0.0, 0.3693], ["Ga", 0.1667, 0.3333, 0.3693], ["Ga", 0.3333, 0.6667, 0.3693], ["Ga", 0.3333, 0.1667, 0.3693], ["Ga", 0.5, 0.5, 0.3693], ["Ga", 0.6667, 0.8333, 0.3693], ["Ga", 0.5, 0.0, 0.3693], ["Ga", 0.6667, 0.3333, 0.3693], ["Ga", 0.8333, 0.6667, 0.3693], ["Ga", 0.8333, 0.1667, 0.3693], ["N", 0.1667, 0.6667, 0.356], ["N", 0.3333, 1.0, 0.356], ["N", 0.1667, 0.1667, 0.356], ["N", 0.3333, 0.5, 0.356], ["N", 0.5, 0.8333, 0.356], ["N", 0.5, 0.3333, 0.356], ["N", 0.6667, 0.6667, 0.356], ["N", 0.8333, 1.0, 0.356], ["N", 0.6667, 0.1667, 0.356], ["N", 0.8333, 0.5, 0.356], ["N", 0.0, 0.8333, 0.356], ["N", 1.0, 0.3333, 0.356], ["H", 0.3333, 1.0, 0.3346], ["H", 0.1667, 0.1667, 0.3346], ["H", 0.3333, 0.5, 0.3346], ["H", 0.5, 0.8333, 0.3346], ["H", 0.6667, 0.6667, 0.3346], ["H", 0.6667, 0.1667, 0.3346], ["H", 0.8333, 0.5, 0.3346], ["H", 0.0, 0.8333, 0.3346], ["H", 1.0, 0.3333, 0.3346], ["Ga", 0.0031, 0.5079, 0.0016], ["Ga", 0.1698, 0.84, 0.0054], ["Ga", 0.0019, 0.0108, 0.9976], ["Ga", 0.1725, 0.3406, 0.9987], ["Ga", 0.3306, 0.6681, 0.9999], ["Ga", 0.3364, 0.1708, 0.999], ["Ga", 0.5028, 0.5034, 0.0007], ["Ga", 0.6663, 0.832, 0.0007], ["Ga", 0.5061, 0.0016, 0.004], ["Ga", 0.6672, 0.3288, 0.9994], ["Ga", 0.8317, 0.6652, 0.9988], ["Ga", 0.8385, 0.1746, 0.9994], ["N", 0.1685, 0.6701, 0.0155], ["N", 0.341, 0.0105, 0.015], ["N", 0.1714, 0.1709, 0.0126], ["N", 0.3362, 0.5041, 0.0138], ["N", 0.5, 0.8306, 0.0146], ["N", 0.5022, 0.335, 0.0123], ["N", 0.6707, 0.6683, 0.0136], ["N", 0.8325, 0.0033, 0.0123], ["N", 0.6729, 0.1673, 0.0149], ["N", 0.8317, 0.5003, 0.0131], ["N", 0.9961, 0.838, 0.0118], ["N", 0.0042, 0.3398, 0.0132], ["Ga", 0.1675, 0.6661, 0.0554], ["Ga", 0.3351, 0.0028, 0.0553], ["Ga", 0.1676, 0.1672, 0.0536], ["Ga", 0.3332, 0.5002, 0.0541], ["Ga", 0.4997, 0.8319, 0.0548], ["Ga", 0.5001, 0.3331, 0.0537], ["Ga", 0.6673, 0.6667, 0.0543], ["Ga", 0.8333, 0.0008, 0.0536], ["Ga", 0.6686, 0.1674, 0.055], ["Ga", 0.8329, 0.5, 0.0541], ["Ga", 0.9976, 0.834, 0.0538], ["Ga", 0.0008, 0.334, 0.0541], ["N", 0.0, 0.5, 0.0677], ["N", 0.1667, 0.8333, 0.0677], ["N", 0.0, 0.0, 0.0677], ["N", 0.1667, 0.3333, 0.0677], ["N", 0.3333, 0.6667, 0.0677], ["N", 0.3333, 0.1667, 0.0677], ["N", 0.5, 0.5, 0.0677], ["N", 0.6667, 0.8333, 0.0677], ["N", 0.5, 0.0, 0.0677], ["N", 0.6667, 0.3333, 0.0677], ["N", 0.8333, 0.6667, 0.0677], ["N", 0.8333, 0.1667, 0.0677], ["Ga", 0.0, 0.5, 0.1086], ["Ga", 0.1667, 0.8333, 0.1086], ["Ga", 0.0, 0.0, 0.1086], ["Ga", 0.1667, 0.3333, 0.1086], ["Ga", 0.3333, 0.6667, 0.1086], ["Ga", 0.3333, 0.1667, 0.1086], ["Ga", 0.5, 0.5, 0.1086], ["Ga", 0.6667, 0.8333, 0.1086], ["Ga", 0.5, 0.0, 0.1086], ["Ga", 0.6667, 0.3333, 0.1086], ["Ga", 0.8333, 0.6667, 0.1086], ["Ga", 0.8333, 0.1667, 0.1086], ["N", 0.1667, 0.6667, 0.122], ["N", 0.3333, 1.0, 0.122], ["N", 0.1667, 0.1667, 0.122], ["N", 0.3333, 0.5, 0.122], ["N", 0.5, 0.8333, 0.122], ["N", 0.5, 0.3333, 0.122], ["N", 0.6667, 0.6667, 0.122], ["N", 0.8333, 1.0, 0.122], ["N", 0.6667, 0.1667, 0.122], ["N", 0.8333, 0.5, 0.122], ["N", 0.0, 0.8333, 0.122], ["N", 1.0, 0.3333, 0.122], ["Ga", 0.1667, 0.6667, 0.1629], ["Ga", 0.3333, 1.0, 0.1629], ["Ga", 0.1667, 0.1667, 0.1629], ["Ga", 0.3333, 0.5, 0.1629], ["Ga", 0.5, 0.8333, 0.1629], ["Ga", 0.5, 0.3333, 0.1629], ["Ga", 0.6667, 0.6667, 0.1629], ["Ga", 0.8333, 1.0, 0.1629], ["Ga", 0.6667, 0.1667, 0.1629], ["Ga", 0.8333, 0.5, 0.1629], ["Ga", 0.0, 0.8333, 0.1629], ["Ga", 1.0, 0.3333, 0.1629], ["N", 0.0, 0.5, 0.1762], ["N", 0.1667, 0.8333, 0.1762], ["N", 0.0, 0.0, 0.1762], ["N", 0.1667, 0.3333, 0.1762], ["N", 0.3333, 0.6667, 0.1762], ["N", 0.3333, 0.1667, 0.1762], ["N", 0.5, 0.5, 0.1762], ["N", 0.6667, 0.8333, 0.1762], ["N", 0.5, 0.0, 0.1762], ["N", 0.6667, 0.3333, 0.1762], ["N", 0.8333, 0.6667, 0.1762], ["N", 0.8333, 0.1667, 0.1762], ["Ga", 0.0, 0.5, 0.2172], ["Ga", 0.1667, 0.8333, 0.2172], ["Ga", 0.0, 0.0, 0.2172], ["Ga", 0.1667, 0.3333, 0.2172], ["Ga", 0.3333, 0.6667, 0.2172], ["Ga", 0.3333, 0.1667, 0.2172], ["Ga", 0.5, 0.5, 0.2172], ["Ga", 0.6667, 0.8333, 0.2172], ["Ga", 0.5, 0.0, 0.2172], ["Ga", 0.6667, 0.3333, 0.2172], ["Ga", 0.8333, 0.6667, 0.2172], ["Ga", 0.8333, 0.1667, 0.2172], ["N", 0.1667, 0.6667, 0.2305], ["N", 0.3333, 1.0, 0.2305], ["N", 0.1667, 0.1667, 0.2305], ["N", 0.3333, 0.5, 0.2305], ["N", 0.5, 0.8333, 0.2305], ["N", 0.5, 0.3333, 0.2305], ["N", 0.6667, 0.6667, 0.2305], ["N", 0.8333, 1.0, 0.2305], ["N", 0.6667, 0.1667, 0.2305], ["N", 0.8333, 0.5, 0.2305], ["N", 0.0, 0.8333, 0.2305], ["N", 1.0, 0.3333, 0.2305], ["H", 0.3333, 1.0, 0.2519], ["H", 0.1667, 0.1667, 0.2519], ["H", 0.3333, 0.5, 0.2519], ["H", 0.5, 0.8333, 0.2519], ["H", 0.6667, 0.6667, 0.2519], ["H", 0.6667, 0.1667, 0.2519], ["H", 0.8333, 0.5, 0.2519], ["H", 0.0, 0.8333, 0.2519], ["H", 1.0, 0.3333, 0.2519], ["Si", 0.7916, 0.7543, 0.6442], ["O", 0.5678, 0.5902, 0.8125], ["Al", 0.3371, 0.5079, 0.9473], ["O", 0.1473, 0.4256, 0.8241], ["Si", 0.0499, 0.4546, 0.8037], ["O", 0.406, 0.4017, 0.772], ["O", 0.2229, 0.7071, 0.6704], ["O", 0.6173, 0.1801, 0.6683], ["O", 0.1309, 0.1938, 0.8576], ["Si", 0.969, 0.1825, 0.7761], ["N", 0.5505, 0.0329, 0.7682], ["O", 0.9133, 0.265, 0.8633], ["O", 0.7035, 0.3083, 0.8668], ["O", 0.0681, 0.3484, 0.7095], ["O", 0.2429, 0.8417, 0.623], ["O", 0.4846, 0.5137, 0.6245], ["O", 0.4209, 0.7323, 0.7958], ["N", 0.3764, 0.9284, 0.7184], ["O", 0.5174, 0.2786, 0.7938], ["O", 0.2944, 0.5252, 0.7444], ["O", 0.6908, 0.174, 0.8217], ["Al", 0.5975, 0.169, 0.8881], ["Si", 0.68, 0.1356, 0.6436], ["Al", 0.5301, 0.1056, 0.7006], ["O", 0.1545, 0.8324, 0.8714], ["Al", 0.6181, 0.189, 0.7908], ["O", 0.0319, 0.9944, 0.7192], ["Si", 0.58, 0.4648, 0.6446], ["O", 0.0002, 0.0672, 0.9615], ["O", 0.3265, 0.3076, 0.9133], ["Si", 0.3418, 0.1779, 0.9227], ["Si", 0.7936, 0.2957, 0.8422], ["O", 0.6884, 0.6102, 0.6605], ["N", 0.0161, 0.2116, 0.9113], ["O", 0.0333, 0.7193, 0.9247], ["O", 0.8384, 0.4481, 0.9247], ["O", 0.4968, 0.5188, 0.9623], ["O", 0.211, 0.3337, 0.6209], ["O", 0.2058, 0.8611, 0.9685], ["O", 0.4962, 0.2275, 0.7159], ["O", 0.9954, 0.1535, 0.8075], ["O", 0.2869, 0.1271, 0.7593], ["O", 0.3334, 0.7319, 0.8788], ["O", 0.343, 0.9957, 0.6696], ["O", 0.8202, 0.7381, 0.7175], ["Si", 0.7306, 0.8199, 0.8817], ["Al", 0.632, 0.4757, 0.7966], ["N", 0.1754, 0.353, 0.9593], ["O", 0.7482, 0.8629, 0.8], ["Al", 0.5789, 0.736, 0.7931], ["N", 0.7711, 0.751, 0.854], ["O", 0.4782, 0.1706, 0.9123], ["Al", 0.8584, 0.8635, 0.8245], ["O", 0.7795, 0.2426, 0.6192], ["Si", 0.956, 0.8527, 0.7013], ["Si", 0.2828, 0.7441, 0.7976], ["Si", 0.6419, 0.5861, 0.8436], ["O", 0.3136, 0.639, 0.6247], ["Al", 0.1543, 0.8725, 0.9054], ["Si", 0.1961, 0.6812, 0.6381], ["O", 0.801, 0.6349, 0.9584], ["Si", 0.4892, 0.8663, 0.8855], ["O", 0.8254, 0.0928, 0.7603], ["Al", 0.1002, 0.4224, 0.8587], ["O", 0.524, 0.501, 0.7229], ["O", 0.7477, 0.1753, 0.9086], ["O", 0.8834, 0.2233, 0.9595], ["O", 0.0171, 0.5782, 0.9644], ["Al", 0.4953, 0.8267, 0.9493], ["Al", 0.1713, 0.1689, 0.6368], ["Si", 0.705, 0.1324, 0.7491], ["Al", 0.9117, 0.0469, 0.6552], ["O", 0.9087, 0.4149, 0.8211], ["O", 0.2811, 0.8527, 0.7747], ["Al", 0.3602, 0.9899, 0.9509], ["O", 0.2786, 0.4591, 0.6729], ["O", 0.8815, 0.8752, 0.6699], ["Si", 0.4342, 0.5215, 0.7486], ["Al", 0.1729, 0.132, 0.7341], ["O", 0.0353, 0.9655, 0.8265], ["Al", 0.3237, 0.4916, 0.6385], ["O", 0.7043, 0.4937, 0.8302], ["O", 0.05, 0.5647, 0.6253], ["O", 0.8917, 0.728, 0.624], ["O", 0.7092, 0.8166, 0.6266], ["O", 0.5181, 0.519, 0.8662], ["O", 0.653, 0.4108, 0.6234], ["Al", 0.2415, 0.8463, 0.6914], ["Si", 0.3996, 0.9416, 0.7519], ["O", 0.4982, 0.9763, 0.9654], ["Si", 0.0263, 0.2125, 0.9472], ["O", 0.0007, 0.0464, 0.6229], ["O", 0.2672, 0.2785, 0.7107], ["Al", 0.1823, 0.2655, 0.8911], ["O", 0.0833, 0.5676, 0.8637], ["O", 0.5224, 0.0086, 0.8711], ["N", 0.082, 0.1756, 0.6687], ["O", 0.1016, 0.217, 0.7554], ["O", 0.5636, 0.7753, 0.8735], ["O", 0.6645, 0.2803, 0.9638], ["Si", 0.3522, 0.0112, 0.6366], ["Al", 0.697, 0.628, 0.7398], ["Si", 0.8702, 0.1542, 0.8918], ["O", 0.6793, 0.11, 0.7167], ["O", 0.2616, 0.2072, 0.8103], ["O", 0.8085, 0.9933, 0.881], ["O", 0.1969, 0.0439, 0.9118], ["N", 0.2983, 0.1179, 0.6241], ["O", 0.2641, 0.7818, 0.8291], ["Al", 0.1838, 0.7172, 0.9477], ["O", 0.3489, 0.1455, 0.9575], ["Al", 0.1262, 0.3884, 0.7429], ["O", 0.4557, 0.6019, 0.9191], ["Si", 0.905, 0.5902, 0.9416], ["Si", 0.2011, 0.7273, 0.8599], ["Al", 0.4203, 0.582, 0.8829], ["Si", 0.112, 0.133, 0.8264], ["Si", 0.359, 0.2433, 0.783], ["O", 0.4713, 0.3626, 0.667], ["O", 0.0687, 0.8098, 0.6933], ["O", 0.2942, 0.8659, 0.9232], ["O", 0.7591, 0.053, 0.6523], ["Al", 0.6273, 0.6628, 0.9396], ["O", 0.5106, 0.0352, 0.6245], ["O", 0.633, 0.8009, 0.9622], ["O", 0.7363, 0.7539, 0.9112], ["Si", 0.1641, 0.3173, 0.6885], ["O", 0.5452, 0.8932, 0.9167], ["O", 0.239, 0.4442, 0.8808], ["O", 0.017, 0.3561, 0.7746], ["Al", 0.7802, 0.2835, 0.9399], ["O", 0.7471, 0.2784, 0.7652], ["O", 0.7282, 0.5535, 0.7678], ["N", 0.3217, 0.6697, 0.9593], ["O", 0.1332, 0.6055, 0.7897], ["Al", 0.4515, 0.3396, 0.7025], ["O", 0.5694, 0.6728, 0.7578]]}, "structure_after_r2scan": {"lattice_angstrom": [[9.567, 5.524, 0.0], [-9.567, 5.524, 0.0], [0.0, 0.0, 47.839]], "sites_fractional": [["Ga", 0.0031, 0.5035, 0.5882], ["Ga", 0.1708, 0.8341, 0.5845], ["Ga", 0.9954, 0.9996, 0.5856], ["Ga", 0.1669, 0.3292, 0.5837], ["Ga", 0.3336, 0.664, 0.5848], ["Ga", 0.3293, 0.1604, 0.5863], ["Ga", 0.4994, 0.4966, 0.5852], ["Ga", 0.6731, 0.8278, 0.5893], ["Ga", 0.5034, 0.0019, 0.5848], ["Ga", 0.6654, 0.3359, 0.589], ["Ga", 0.8399, 0.6673, 0.5874], ["Ga", 0.8264, 0.1725, 0.5873], ["N", 0.1692, 0.6668, 0.5721], ["N", 0.3364, 0.9975, 0.5717], ["N", 0.1641, 0.1623, 0.5715], ["N", 0.3346, 0.5, 0.572], ["N", 0.5052, 0.8317, 0.5753], ["N", 0.4955, 0.3291, 0.573], ["N", 0.6694, 0.6629, 0.5734], ["N", 0.8272, 0.002, 0.5741], ["N", 0.662, 0.1703, 0.5718], ["N", 0.8357, 0.499, 0.5743], ["N", 0.0043, 0.8362, 0.573], ["N", 0.9996, 0.3344, 0.5743], ["Ga", 0.1664, 0.6663, 0.5318], ["Ga", 0.3339, 0.0002, 0.5316], ["Ga", 0.1667, 0.1656, 0.5316], ["Ga", 0.334, 0.5, 0.5316], ["Ga", 0.5017, 0.8334, 0.5329], ["Ga", 0.4997, 0.3323, 0.5326], ["Ga", 0.6675, 0.6664, 0.5326], ["Ga", 0.8319, 0.0005, 0.533], ["Ga", 0.6661, 0.1681, 0.5319], ["Ga", 0.8333, 0.4995, 0.5332], ["Ga", 0.0005, 0.8338, 0.5322], ["Ga", 0.9993, 0.3337, 0.5328], ["N", 0.0, 0.5, 0.5188], ["N", 0.1667, 0.8333, 0.5188], ["N", 0.0, 0.0, 0.5188], ["N", 0.1667, 0.3333, 0.5188], ["N", 0.3333, 0.6667, 0.5188], ["N", 0.3333, 0.1667, 0.5188], ["N", 0.5, 0.5, 0.5188], ["N", 0.6667, 0.8333, 0.5188], ["N", 0.5, 0.0, 0.5188], ["N", 0.6667, 0.3333, 0.5188], ["N", 0.8333, 0.6667, 0.5188], ["N", 0.8333, 0.1667, 0.5188], ["Ga", 0.0, 0.5, 0.4779], ["Ga", 0.1667, 0.8333, 0.4779], ["Ga", 0.0, 0.0, 0.4779], ["Ga", 0.1667, 0.3333, 0.4779], ["Ga", 0.3333, 0.6667, 0.4779], ["Ga", 0.3333, 0.1667, 0.4779], ["Ga", 0.5, 0.5, 0.4779], ["Ga", 0.6667, 0.8333, 0.4779], ["Ga", 0.5, 0.0, 0.4779], ["Ga", 0.6667, 0.3333, 0.4779], ["Ga", 0.8333, 0.6667, 0.4779], ["Ga", 0.8333, 0.1667, 0.4779], ["N", 0.1667, 0.6667, 0.4645], ["N", 0.3333, 1.0, 0.4645], ["N", 0.1667, 0.1667, 0.4645], ["N", 0.3333, 0.5, 0.4645], ["N", 0.5, 0.8333, 0.4645], ["N", 0.5, 0.3333, 0.4645], ["N", 0.6667, 0.6667, 0.4645], ["N", 0.8333, 1.0, 0.4645], ["N", 0.6667, 0.1667, 0.4645], ["N", 0.8333, 0.5, 0.4645], ["N", 0.0, 0.8333, 0.4645], ["N", 1.0, 0.3333, 0.4645], ["Ga", 0.1667, 0.6667, 0.4236], ["Ga", 0.3333, 1.0, 0.4236], ["Ga", 0.1667, 0.1667, 0.4236], ["Ga", 0.3333, 0.5, 0.4236], ["Ga", 0.5, 0.8333, 0.4236], ["Ga", 0.5, 0.3333, 0.4236], ["Ga", 0.6667, 0.6667, 0.4236], ["Ga", 0.8333, 1.0, 0.4236], ["Ga", 0.6667, 0.1667, 0.4236], ["Ga", 0.8333, 0.5, 0.4236], ["Ga", 0.0, 0.8333, 0.4236], ["Ga", 1.0, 0.3333, 0.4236], ["N", 0.0, 0.5, 0.4102], ["N", 0.1667, 0.8333, 0.4102], ["N", 0.0, 0.0, 0.4102], ["N", 0.1667, 0.3333, 0.4102], ["N", 0.3333, 0.6667, 0.4102], ["N", 0.3333, 0.1667, 0.4102], ["N", 0.5, 0.5, 0.4102], ["N", 0.6667, 0.8333, 0.4102], ["N", 0.5, 0.0, 0.4102], ["N", 0.6667, 0.3333, 0.4102], ["N", 0.8333, 0.6667, 0.4102], ["N", 0.8333, 0.1667, 0.4102], ["Ga", 0.0, 0.5, 0.3693], ["Ga", 0.1667, 0.8333, 0.3693], ["Ga", 0.0, 0.0, 0.3693], ["Ga", 0.1667, 0.3333, 0.3693], ["Ga", 0.3333, 0.6667, 0.3693], ["Ga", 0.3333, 0.1667, 0.3693], ["Ga", 0.5, 0.5, 0.3693], ["Ga", 0.6667, 0.8333, 0.3693], ["Ga", 0.5, 0.0, 0.3693], ["Ga", 0.6667, 0.3333, 0.3693], ["Ga", 0.8333, 0.6667, 0.3693], ["Ga", 0.8333, 0.1667, 0.3693], ["N", 0.1667, 0.6667, 0.356], ["N", 0.3333, 1.0, 0.356], ["N", 0.1667, 0.1667, 0.356], ["N", 0.3333, 0.5, 0.356], ["N", 0.5, 0.8333, 0.356], ["N", 0.5, 0.3333, 0.356], ["N", 0.6667, 0.6667, 0.356], ["N", 0.8333, 1.0, 0.356], ["N", 0.6667, 0.1667, 0.356], ["N", 0.8333, 0.5, 0.356], ["N", 0.0, 0.8333, 0.356], ["N", 1.0, 0.3333, 0.356], ["H", 0.3333, 1.0, 0.3346], ["H", 0.1667, 0.1667, 0.3346], ["H", 0.3333, 0.5, 0.3346], ["H", 0.5, 0.8333, 0.3346], ["H", 0.6667, 0.6667, 0.3346], ["H", 0.6667, 0.1667, 0.3346], ["H", 0.8333, 0.5, 0.3346], ["H", 0.0, 0.8333, 0.3346], ["H", 1.0, 0.3333, 0.3346], ["Ga", 0.0014, 0.5058, 0.002], ["Ga", 0.1694, 0.8399, 0.0044], ["Ga", 0.9997, 0.0079, 0.9977], ["Ga", 0.1687, 0.3368, 0.9985], ["Ga", 0.328, 0.6658, 0.0002], ["Ga", 0.3334, 0.1682, 0.9988], ["Ga", 0.5005, 0.5012, 0.0005], ["Ga", 0.6643, 0.8295, 0.0003], ["Ga", 0.5035, 0.0006, 0.0033], ["Ga", 0.6647, 0.327, 0.9992], ["Ga", 0.8304, 0.6623, 0.9987], ["Ga", 0.836, 0.1718, 0.9997], ["N", 0.1666, 0.6697, 0.0155], ["N", 0.3395, 0.0091, 0.0149], ["N", 0.1688, 0.1687, 0.0127], ["N", 0.3334, 0.5012, 0.0136], ["N", 0.4987, 0.8299, 0.0142], ["N", 0.5, 0.3333, 0.0122], ["N", 0.669, 0.6663, 0.0133], ["N", 0.8301, 0.0007, 0.0123], ["N", 0.6706, 0.1654, 0.0147], ["N", 0.8299, 0.4978, 0.0133], ["N", 0.9952, 0.836, 0.0116], ["N", 0.002, 0.3375, 0.0133], ["Ga", 0.1672, 0.6665, 0.0554], ["Ga", 0.3349, 0.0026, 0.0551], ["Ga", 0.1674, 0.1671, 0.0536], ["Ga", 0.3328, 0.4998, 0.0541], ["Ga", 0.4997, 0.8322, 0.0546], ["Ga", 0.4998, 0.3329, 0.0536], ["Ga", 0.6671, 0.6665, 0.0541], ["Ga", 0.8328, 0.0003, 0.0536], ["Ga", 0.6681, 0.167, 0.0548], ["Ga", 0.8324, 0.4996, 0.0541], ["Ga", 0.9977, 0.8338, 0.0536], ["Ga", 0.0007, 0.3338, 0.0541], ["N", 0.0, 0.5, 0.0677], ["N", 0.1667, 0.8333, 0.0677], ["N", 0.0, 0.0, 0.0677], ["N", 0.1667, 0.3333, 0.0677], ["N", 0.3333, 0.6667, 0.0677], ["N", 0.3333, 0.1667, 0.0677], ["N", 0.5, 0.5, 0.0677], ["N", 0.6667, 0.8333, 0.0677], ["N", 0.5, 0.0, 0.0677], ["N", 0.6667, 0.3333, 0.0677], ["N", 0.8333, 0.6667, 0.0677], ["N", 0.8333, 0.1667, 0.0677], ["Ga", 0.0, 0.5, 0.1086], ["Ga", 0.1667, 0.8333, 0.1086], ["Ga", 0.0, 0.0, 0.1086], ["Ga", 0.1667, 0.3333, 0.1086], ["Ga", 0.3333, 0.6667, 0.1086], ["Ga", 0.3333, 0.1667, 0.1086], ["Ga", 0.5, 0.5, 0.1086], ["Ga", 0.6667, 0.8333, 0.1086], ["Ga", 0.5, 0.0, 0.1086], ["Ga", 0.6667, 0.3333, 0.1086], ["Ga", 0.8333, 0.6667, 0.1086], ["Ga", 0.8333, 0.1667, 0.1086], ["N", 0.1667, 0.6667, 0.122], ["N", 0.3333, 1.0, 0.122], ["N", 0.1667, 0.1667, 0.122], ["N", 0.3333, 0.5, 0.122], ["N", 0.5, 0.8333, 0.122], ["N", 0.5, 0.3333, 0.122], ["N", 0.6667, 0.6667, 0.122], ["N", 0.8333, 1.0, 0.122], ["N", 0.6667, 0.1667, 0.122], ["N", 0.8333, 0.5, 0.122], ["N", 0.0, 0.8333, 0.122], ["N", 1.0, 0.3333, 0.122], ["Ga", 0.1667, 0.6667, 0.1629], ["Ga", 0.3333, 1.0, 0.1629], ["Ga", 0.1667, 0.1667, 0.1629], ["Ga", 0.3333, 0.5, 0.1629], ["Ga", 0.5, 0.8333, 0.1629], ["Ga", 0.5, 0.3333, 0.1629], ["Ga", 0.6667, 0.6667, 0.1629], ["Ga", 0.8333, 1.0, 0.1629], ["Ga", 0.6667, 0.1667, 0.1629], ["Ga", 0.8333, 0.5, 0.1629], ["Ga", 0.0, 0.8333, 0.1629], ["Ga", 1.0, 0.3333, 0.1629], ["N", 0.0, 0.5, 0.1762], ["N", 0.1667, 0.8333, 0.1762], ["N", 0.0, 0.0, 0.1762], ["N", 0.1667, 0.3333, 0.1762], ["N", 0.3333, 0.6667, 0.1762], ["N", 0.3333, 0.1667, 0.1762], ["N", 0.5, 0.5, 0.1762], ["N", 0.6667, 0.8333, 0.1762], ["N", 0.5, 0.0, 0.1762], ["N", 0.6667, 0.3333, 0.1762], ["N", 0.8333, 0.6667, 0.1762], ["N", 0.8333, 0.1667, 0.1762], ["Ga", 0.0, 0.5, 0.2172], ["Ga", 0.1667, 0.8333, 0.2172], ["Ga", 0.0, 0.0, 0.2172], ["Ga", 0.1667, 0.3333, 0.2172], ["Ga", 0.3333, 0.6667, 0.2172], ["Ga", 0.3333, 0.1667, 0.2172], ["Ga", 0.5, 0.5, 0.2172], ["Ga", 0.6667, 0.8333, 0.2172], ["Ga", 0.5, 0.0, 0.2172], ["Ga", 0.6667, 0.3333, 0.2172], ["Ga", 0.8333, 0.6667, 0.2172], ["Ga", 0.8333, 0.1667, 0.2172], ["N", 0.1667, 0.6667, 0.2305], ["N", 0.3333, 1.0, 0.2305], ["N", 0.1667, 0.1667, 0.2305], ["N", 0.3333, 0.5, 0.2305], ["N", 0.5, 0.8333, 0.2305], ["N", 0.5, 0.3333, 0.2305], ["N", 0.6667, 0.6667, 0.2305], ["N", 0.8333, 1.0, 0.2305], ["N", 0.6667, 0.1667, 0.2305], ["N", 0.8333, 0.5, 0.2305], ["N", 0.0, 0.8333, 0.2305], ["N", 1.0, 0.3333, 0.2305], ["H", 0.3333, 1.0, 0.2519], ["H", 0.1667, 0.1667, 0.2519], ["H", 0.3333, 0.5, 0.2519], ["H", 0.5, 0.8333, 0.2519], ["H", 0.6667, 0.6667, 0.2519], ["H", 0.6667, 0.1667, 0.2519], ["H", 0.8333, 0.5, 0.2519], ["H", 0.0, 0.8333, 0.2519], ["H", 1.0, 0.3333, 0.2519], ["Si", 0.7829, 0.7388, 0.6443], ["O", 0.55, 0.5701, 0.8125], ["Al", 0.3264, 0.5023, 0.9478], ["O", 0.1228, 0.4048, 0.8249], ["Si", 0.0248, 0.4312, 0.8042], ["O", 0.3876, 0.3797, 0.7724], ["O", 0.2145, 0.6952, 0.6703], ["O", 0.6061, 0.1607, 0.6694], ["O", 0.1117, 0.1679, 0.8581], ["Si", 0.951, 0.1605, 0.7767], ["N", 0.5305, 0.0101, 0.7692], ["O", 0.8924, 0.2478, 0.8642], ["O", 0.68, 0.2874, 0.8686], ["O", 0.0546, 0.3318, 0.71], ["O", 0.2368, 0.8318, 0.623], ["O", 0.4764, 0.5001, 0.6249], ["O", 0.3967, 0.705, 0.7962], ["N", 0.3638, 0.9103, 0.7185], ["O", 0.4978, 0.2562, 0.7945], ["O", 0.2763, 0.5037, 0.7452], ["O", 0.6664, 0.1507, 0.8237], ["Al", 0.5775, 0.1461, 0.8898], ["Si", 0.6721, 0.1173, 0.6452], ["Al", 0.5171, 0.0879, 0.7018], ["O", 0.1448, 0.8227, 0.8715], ["Al", 0.596, 0.1643, 0.7923], ["O", 0.0158, 0.9747, 0.7195], ["Si", 0.5703, 0.4487, 0.645], ["O", 0.994, 0.0595, 0.9616], ["O", 0.3128, 0.2909, 0.9113], ["Si", 0.3217, 0.1635, 0.9239], ["Si", 0.7695, 0.2755, 0.8435], ["O", 0.6803, 0.5944, 0.6604], ["N", 0.0007, 0.1967, 0.9114], ["O", 0.0276, 0.7081, 0.925], ["O", 0.8379, 0.4376, 0.9251], ["O", 0.4879, 0.5125, 0.9621], ["O", 0.2033, 0.3235, 0.6212], ["O", 0.2096, 0.8609, 0.9677], ["O", 0.4799, 0.2085, 0.7162], ["O", 0.9768, 0.1313, 0.8081], ["O", 0.2686, 0.1053, 0.7597], ["O", 0.3152, 0.7109, 0.8782], ["O", 0.3284, 0.9813, 0.6698], ["O", 0.8033, 0.717, 0.7178], ["Si", 0.7125, 0.803, 0.8811], ["Al", 0.6126, 0.4535, 0.7969], ["N", 0.1672, 0.3447, 0.9589], ["O", 0.7264, 0.8436, 0.8001], ["Al", 0.5577, 0.7148, 0.7934], ["N", 0.751, 0.7313, 0.8537], ["O", 0.4544, 0.1384, 0.9155], ["Al", 0.8374, 0.8437, 0.8242], ["O", 0.7763, 0.2216, 0.6211], ["Si", 0.9407, 0.832, 0.7019], ["Si", 0.2599, 0.7192, 0.7975], ["Si", 0.6212, 0.5654, 0.8437], ["O", 0.3063, 0.6276, 0.6249], ["Al", 0.1451, 0.8589, 0.9057], ["Si", 0.1893, 0.6711, 0.6381], ["O", 0.8005, 0.6245, 0.9592], ["Si", 0.47, 0.8466, 0.8857], ["O", 0.807, 0.0705, 0.7611], ["Al", 0.0767, 0.4076, 0.8593], ["O", 0.5067, 0.481, 0.7234], ["O", 0.7308, 0.1573, 0.9097], ["O", 0.8751, 0.2145, 0.9598], ["O", 0.0166, 0.5713, 0.9647], ["Al", 0.4892, 0.8223, 0.9497], ["Al", 0.1617, 0.1577, 0.6372], ["Si", 0.6871, 0.1115, 0.7508], ["Al", 0.9017, 0.0299, 0.6558], ["O", 0.8841, 0.3925, 0.8219], ["O", 0.2599, 0.8258, 0.7739], ["Al", 0.3627, 0.9906, 0.948], ["O", 0.2671, 0.4431, 0.6735], ["O", 0.872, 0.8576, 0.6701], ["Si", 0.4163, 0.5, 0.7491], ["Al", 0.1566, 0.1122, 0.7345], ["O", 0.015, 0.9411, 0.826], ["Al", 0.3157, 0.4796, 0.6393], ["O", 0.6814, 0.47, 0.8309], ["O", 0.0438, 0.5564, 0.6249], ["O", 0.884, 0.7139, 0.624], ["O", 0.7026, 0.8024, 0.6264], ["O", 0.4956, 0.5005, 0.866], ["O", 0.6417, 0.3917, 0.6238], ["Al", 0.2285, 0.8316, 0.6916], ["Si", 0.3822, 0.9194, 0.7522], ["O", 0.4964, 0.9748, 0.9645], ["Si", 0.0169, 0.203, 0.9472], ["O", 0.9919, 0.0345, 0.623], ["O", 0.2519, 0.2599, 0.7113], ["Al", 0.1651, 0.25, 0.8904], ["O", 0.0616, 0.5536, 0.8639], ["O", 0.5001, 0.9891, 0.8718], ["N", 0.0708, 0.1616, 0.6688], ["O", 0.0828, 0.1953, 0.7557], ["O", 0.5457, 0.7587, 0.8731], ["O", 0.6561, 0.2755, 0.9636], ["Si", 0.3438, 0.001, 0.6371], ["Al", 0.6791, 0.608, 0.7404], ["Si", 0.8528, 0.1364, 0.8924], ["O", 0.6645, 0.0937, 0.7183], ["O", 0.2421, 0.1846, 0.8107], ["O", 0.7909, 0.9772, 0.8807], ["O", 0.1796, 0.0254, 0.9141], ["N", 0.2896, 0.1072, 0.6241], ["O", 0.2439, 0.7629, 0.8288], ["Al", 0.181, 0.7124, 0.9481], ["O", 0.337, 0.1396, 0.9584], ["Al", 0.1083, 0.3673, 0.7437], ["O", 0.4374, 0.5859, 0.9185], ["Si", 0.9018, 0.5793, 0.9422], ["Si", 0.1831, 0.7116, 0.8598], ["Al", 0.3985, 0.5649, 0.8822], ["Si", 0.0929, 0.1088, 0.8268], ["Si", 0.3404, 0.2214, 0.7835], ["O", 0.4609, 0.3476, 0.6674], ["O", 0.0541, 0.7898, 0.6939], ["O", 0.288, 0.8525, 0.9223], ["O", 0.7445, 0.0289, 0.6545], ["Al", 0.6084, 0.653, 0.9385], ["O", 0.5026, 0.0245, 0.6251], ["O", 0.6255, 0.7937, 0.9618], ["O", 0.7199, 0.7382, 0.9107], ["Si", 0.1513, 0.3013, 0.689], ["O", 0.5338, 0.8761, 0.9163], ["O", 0.2171, 0.4266, 0.8804], ["O", 0.9974, 0.3334, 0.7753], ["Al", 0.7716, 0.2728, 0.9402], ["O", 0.7287, 0.2553, 0.7676], ["O", 0.7087, 0.531, 0.7681], ["N", 0.3174, 0.6648, 0.9599], ["O", 0.1083, 0.5822, 0.7902], ["Al", 0.4361, 0.3208, 0.703], ["O", 0.5509, 0.6516, 0.7582]]}, "definitions": "The barrier for holes is the channel's valence edge less the insulator's, and that for electrons is the insulator's conduction edge less the channel's. By our own rule, the glass's valence edge passes over one filled level for every 20 anions, which in oxides usually puts it 0.2 to 0.7 eV under the highest, and with nitrogen can put it further. Its conduction edge passes over up to as many empty levels that are spread over fewer than ten atoms.", "run_times": ["r²SCAN and HSE06 on the channel's crystal (4 atoms): 11 s on 16 vCPUs (Intel Xeon).", "melt, quench and vibrations of the glass with PET-MAD, 6 runs (123 atoms): 2,632 to 2,763 s each on 4 vCPUs (AMD EPYC).", "r²SCAN relaxation of the glass in the DFT code, 6 runs (123 atoms): 181 to 323 s each on 16 vCPUs (AMD EPYC, Intel Xeon).", "levels of the glass in the DFT code, once with HSE06 and twice with dielectric-dependent PBE0, 6 runs (123 atoms): 155 to 327 s each on 16 vCPUs (AMD EPYC).", "melt and quench of the insulator on the channel with PET-MAD, 10 runs (305 atoms): 1,427 to 2,231 s each on 16 vCPUs (AMD EPYC).", "r²SCAN relaxation of the stack in the DFT code, 10 runs (395 atoms): 402 to 655 s each on 16 vCPUs (AMD EPYC, Intel Xeon)."]}